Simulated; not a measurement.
{"formula": "TlIn2NpBr6", "space_group": "R3", "property": "Bader charges", "method": {"name": "r²SCAN+U (U = 1 eV on Np), with Bader's analysis of the density", "program": "our DFT code", "known_error": "In our tests on over 100 crystals, our DFT code's and VASP's mean charges of an element differed by 0.01 e in the median, and by about 0.3 e at most, in perchlorates, where our DFT code's match a calculation with all the electrons."}, "notes": ["A Bader charge is not an oxidation state: in a salt it's usually smaller, and in an alloy it also counts how the atoms share the space.", "Our own script averages the atoms' charges, and gives any maximum of the density on a bond between two like atoms of a non-metal or metalloid to those atoms.", "The values leave out spin–orbit coupling.", "The remaining notes are on the crystal's structure and ground state.", "The ground state's moments on neptunium are the spins alone, without the orbital moments that spin–orbit coupling brings. The real moments on neptunium, and their order, may be quite different, or they may vanish.", "With spin–orbit coupling a gap in r²SCAN+U is usually too narrow, so it needn't be nearer the real one than the gap without.", "r²SCAN+U can choose the wrong magnetic order, or give one to a crystal that really has none."], "caution": "The crystal's structure or ground state is in some doubt; see the notes after the results.", "structure": {"cell": {"a": 8.246, "c": 20.323}, "sites": [["Tl", "3a", 0, 0, 0], ["In", "3a", 0, 0, 0.2101], ["In", "3a", 0, 0, 0.7215], ["Np", "3a", 0, 0, 0.5129], ["Br", "9b", 0.0003, 0.7305, 0.6075], ["Br", "9b", 0.0695, 0.3411, 0.1056]], "relaxed_in": "r²SCAN+U (U = 1 eV on Np)", "starting_structure": "a calculated one from the Alexandria database"}, "values": {"mean_charges_e": {"Tl": 0.72, "In": 0.75, "Np": 1.99, "Br": -0.7}, "mean_basin_volumes_Å3": {"Tl": 33.5, "In": 34.1, "Np": 22.6, "Br": 42.1}}, "ground_state": {"method": "r²SCAN+U", "program": "our DFT code", "energy_above_hull_meV_per_atom": 52, "magnetic_order": "ferromagnetic", "kind_of_order_is_decided_in_this_method": false}, "notes_on_the_results": {"notes": ["The basins leave out 6% of the cell, where the density is under 0.001 electrons per bohr³.", "The remaining notes are on the crystal's structure and ground state.", "The magnetic order is undecided, since the lowest states are too close to rank with confidence. The spins lie 8.2 Å or more apart and hardly couple, so they would be paramagnetic at all but the lowest temperatures.", "The gap depends on the order: in r²SCAN+U and on the same k-points, another state, with opposed spins and no net moment, has a gap that is 0.06 eV wider."]}, "run_times": {"this_property": ["Our DFT code, r²SCAN+U single point with Bader charges (10 atoms, 128 k-points, spin-polarised): 58 s on 16 vCPUs (Intel Xeon)."]}}